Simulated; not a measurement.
{"formula": "CrSeCl", "space_group": "P3m1", "property": "refractive index and optical absorption", "method": {"name": "r²SCAN+rVV10 by independent particles, moved to HSE06's gap, without excitons, local fields, phonons or spin–orbit coupling", "program": "dft", "known_error": "We have no test on magnets, and in our tests on 54 other crystals with direct gaps over 1.2 eV, it missed the refractive index measured below the gap by 3% on average."}, "notes": ["In a magnet one shift for all transitions is crude, and those within an ion's own shell, which colour many such crystals, are missing. Local fields would lower the index and the absorption most for light polarised perpendicular to its layers. In our tests on four layered semiconductors, that index less the one within the layers was 0.2 to 0.6 too high, so a large birefringence may be half the real one, and a small one many times too small or of the wrong sign.", "The onsets share the error of HSE06's gap. In our tests on 44 magnetic insulators of 3d metals, HSE06 missed the measured gap, mostly an edge of absorption, by 0.7 eV on average, and was usually too wide.", "Coordinates of k are in the reciprocal axes of the conventional cell.", "The remaining notes are on the crystal's structure and ground state.", "Without a U, the gap in r²SCAN+rVV10 of a compound with moments on an open d shell can be several times too narrow.", "r²SCAN+rVV10 can choose the wrong magnetic order, or give one to a crystal that really has none."], "structure": {"cell": {"a": 3.522, "c": 5.99}, "sites": [["Cr", "1a", 0, 0, 0], ["Se", "1b", "1/3", "2/3", 0.2305], ["Cl", "1c", "2/3", "1/3", 0.7604]], "relaxed_in": "r²SCAN+rVV10", "starting_structure": "a calculated one from the Alexandria database"}, "values": {"refractive_index_at_long_wavelengths": 2.48, "electronic_permittivity": 6.15, "refractive_index_at_589_nm": 2.68, "refractive_index_at_589_nm_by_polarisation": {"across c": 2.79, "along c": 2.43}, "birefringence_at_long_wavelengths": 0.292, "birefringence_at_589_nm": 0.368, "abbe_number": null, "onset_of_direct_absorption_at_1_per_μm_eV": 2.96, "onset_above_band_gap_eV": 0.51, "onset_of_direct_absorption_at_10_per_μm_eV": 3.1, "direct_absorption_at_589_nm_per_μm": 0, "efficiency_of_an_ideal_solar_cell_0.5_μm_thick_by_direct_absorption_percent": 4.1}, "ground_state": {"method": "r²SCAN+rVV10", "program": "dft", "energy_above_hull_meV_per_atom": 0, "magnetic_order": "ferromagnetic"}, "notes_on_the_results": {"notes": ["Every transition is moved up by 1.04 eV, which makes the least direct gap 2.93 eV, as in HSE06. The band gap in HSE06 is 2.44 eV, and without a phonon or the flip of a spin nothing is absorbed between the two.", "The transition across r²SCAN+rVV10's least direct gap, at a point near k = (0.01, 0.26, 0.33), is weak: its Kane energy 2|p|²/m is 0.29 eV, as a mean over polarisations (0.00 across c and 0.87 along c). The first transition at that point whose mean Kane energy is 1 eV or more lies 0.68 eV higher.", "Some polarisation reaches 1 per μm at 2.93 eV, and at 3.03 eV all of them do, a spread of 0.10 eV. By axis, it is first reached at 3.03 eV across c and 2.93 eV along c.", "Up to 10 eV, the mean ε₂, smoothed by 0.1 eV, has peaks of 9.5 at 4.5 eV, 8.7 at 5.7 eV and 3.5 at 8.1 eV.", "The mean index rises by 0.1961 from 656 to 486 nm, for an Abbe number of 8.6, which doesn't count, since with the flip of a spin the crystal could absorb some of that light across its band gap.", "Sunlight (AM1.5G) offers 6.9 mA/cm² above the band gap of 2.44 eV, of which a film 500 nm thick on a mirror, with no reflection at its front, absorbs 2.1 by direct transitions. With only the radiative loss of a perfect absorber with that gap, a film's efficiency would be 4.1%."]}, "run_times": {"this_property": ["HSE06 single point with band energies (3 atoms, 144 k-points, bands at 5 k-points, spin-polarised): 21 s on 16 vCPUs (Intel Xeon).", "r²SCAN+rVV10 single point with independent-particle optics (3 atoms, 864 k-points, 38 bands, k·p interpolation between the k-points, spin-polarised): 50 s on 4 vCPUs (Intel Xeon).", "r²SCAN+rVV10 single point with independent-particle optics (3 atoms, 864 k-points, 1 k-point for the optics, 11 empty bands, spin-polarised): 58 s on 4 vCPUs (Intel Xeon).", "Together these used 13 vCPU-minutes."]}}